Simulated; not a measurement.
{"material": "amorphous Ta₀.₆Mg₀.₄O₁.₉ on 4H-SiC", "family": "amorphous insulators on GaN and silicon carbide", "design": {"channel": "4H-SiC", "host": "Ta", "guest": "Mg", "share": 0.4, "nitrogen": 0}, "what": "one cell of amorphous Ta₀.₆Mg₀.₄O₁.₉", "formula": "Mg15Ta22O70", "method": "Quenched from the melt with the learned potential PET-MAD, which also gave the vibrations, and relaxed with its cell in r²SCAN (our DFT code). The gap with vibrations is from one snapshot, so its difference from the gap at rest is noisy. A gap is at Γ. It passes over one filled level for every 20 anions, and up to as many empty ones that are spread over fewer than ten atoms. The optical permittivity is from r²SCAN in VASP.", "check_against_measurements": {"summary": "Barriers for holes were compared with 18 photoemission values from three groups, mostly of simple oxides on GaN. A change of insulator within one group's values was 0.63 eV off, against 1.03 eV for predicting no change, but among the metal oxides alone it was hardly better than predicting no change. Barriers for electrons failed the same check (1.6 eV off, no better than no change), and oxynitrides, the interface's own dipole and the other properties are unchecked.", "properties": {"barrier for holes": {"bar": "missed, with an error in a change of 0.63 eV, where 0.5 was allowed and predicting no change gives 1.03", "least_change_taken_as_resolved": "0.65 eV"}}, "failed": {"barrier for electrons": "an error in a change of 1.63 eV, against a bar of 0.50 and 1.60 for predicting no change"}}, "known_limit": "Against 12 measured cases on GaN and SiC, ten of this method's conduction edges were within about 0.8 eV, as often high as low. MgO's was about 3 eV too low, and that of an oxide of Al and Ti 1.5 eV too high. So a change in the barrier for electrons between insulators was no better than predicting none.", "caveats": ["By our own rule, a cell is partly crystallised if its cations' strongest Bragg peak is over half a perfect crystal's. Glassy ones have 0.15 to 0.4 of it, and some lie between.", "The hybrid's gaps of these glasses can miss those of real films by about 2 eV either way. Silica's is 9.9 eV against a measured 8.9 (Afanas'ev and Stesmans, 2000), and MgO's barriers on GaN are 2.3 eV for holes and 0.1 for electrons, against a measured 1.2 and 2.8 (Supardan and colleagues, 2019)."], "quench_ps": 14.4, "partly_crystallised": false, "density_g_cm3": 6.372, "optical_permittivity_zz": 3.637, "gap_ev": {"r2scan": 3.776, "hse06": 4.845, "dielectric_dependent_pbe0": 5.847, "dielectric_dependent_pbe0_with_vibrations": 5.533}, "cations": {"Mg": {"anions_around": 4.933, "median_bond_angstrom": 2.05}, "Ta": {"anions_around": 5.773, "median_bond_angstrom": 1.975}}, "largest_force_left_ev_angstrom": 0.039, "structure_from_learned_potential": {"lattice_angstrom": [[11.244, 0.0, 0.0], [0.0, 11.244, 0.0], [0.0, 0.0, 11.244]], "sites_fractional": [["O", 0.9048, 0.0591, 0.4415], ["O", 0.0769, 0.2899, 0.0564], ["O", 0.6305, 0.6817, 0.8811], ["O", 0.8604, 0.4144, 0.6428], ["O", 0.2051, 0.5428, 0.2196], ["O", 0.8029, 0.57, 0.2293], ["Ta", 0.1647, 0.3766, 0.2027], ["Ta", 0.0004, 0.457, 0.9827], ["Ta", 0.842, 0.3132, 0.7802], ["O", 0.7093, 0.185, 0.0061], ["Ta", 0.9411, 0.9467, 0.9777], ["O", 0.1731, 0.7263, 0.0818], ["O", 0.2291, 0.1845, 0.7725], ["Ta", 0.1296, 0.1213, 0.0983], ["Ta", 0.5104, 0.401, 0.7493], ["O", 0.2712, 0.7395, 0.8509], ["Mg", 0.587, 0.0564, 0.959], ["O", 0.1591, 0.9539, 0.1336], ["O", 0.9919, 0.4317, 0.8066], ["O", 0.7096, 0.9787, 0.588], ["Mg", 0.8616, 0.2249, 0.0799], ["Mg", 0.8042, 0.7502, 0.2174], ["Ta", 0.0622, 0.9841, 0.5005], ["O", 0.055, 0.3897, 0.3573], ["O", 0.0047, 0.4665, 0.161], ["O", 0.1668, 0.5122, 0.9505], ["Ta", 0.7021, 0.4261, 0.2492], ["O", 0.47, 0.2285, 0.7228], ["O", 0.6344, 0.7674, 0.1655], ["O", 0.1548, 0.1979, 0.2489], ["Mg", 0.8656, 0.7303, 0.4967], ["O", 0.6797, 0.0119, 0.2685], ["O", 0.9776, 0.8482, 0.554], ["O", 0.7815, 0.8339, 0.3817], ["Ta", 0.7568, 0.9957, 0.4241], ["O", 0.0904, 0.0459, 0.9245], ["Mg", 0.579, 0.6286, 0.035], ["O", 0.1376, 0.4012, 0.6024], ["O", 0.6174, 0.0538, 0.7838], ["Mg", 0.1401, 0.2765, 0.4623], ["O", 0.2844, 0.1258, 0.0397], ["O", 0.0668, 0.6443, 0.7321], ["O", 0.7804, 0.1706, 0.6966], ["Ta", 0.9466, 0.5203, 0.3292], ["Ta", 0.3706, 0.0725, 0.4445], ["Mg", 0.7119, 0.4735, 0.5514], ["Mg", 0.3361, 0.9512, 0.0485], ["O", 0.952, 0.0793, 0.0901], ["O", 0.6758, 0.342, 0.8282], ["O", 0.4761, 0.0588, 0.5718], ["Ta", 0.7676, 0.9783, 0.7528], ["O", 0.6606, 0.4788, 0.0897], ["Ta", 0.136, 0.6843, 0.9215], ["Ta", 0.0203, 0.5044, 0.6491], ["O", 0.4697, 0.9259, 0.3674], ["O", 0.9298, 0.8419, 0.1109], ["O", 0.2256, 0.9841, 0.4504], ["O", 0.7784, 0.9618, 0.9357], ["O", 0.2872, 0.3715, 0.346], ["O", 0.5151, 0.7902, 0.6819], ["O", 0.1373, 0.9524, 0.6737], ["O", 0.9629, 0.6122, 0.97], ["Ta", 0.6427, 0.6983, 0.7187], ["Mg", 0.3727, 0.1431, 0.861], ["O", 0.6587, 0.1492, 0.4547], ["O", 0.7466, 0.6449, 0.5838], ["O", 0.9775, 0.5788, 0.4972], ["O", 0.3013, 0.3581, 0.1082], ["Ta", 0.6079, 0.1594, 0.6267], ["O", 0.0312, 0.8205, 0.8958], ["Mg", 0.0177, 0.8227, 0.7197], ["Ta", 0.3187, 0.6652, 0.2013], ["O", 0.217, 0.7687, 0.3038], ["O", 0.0644, 0.1416, 0.5769], ["O", 0.3477, 0.4154, 0.7897], ["O", 0.8092, 0.4481, 0.4005], ["O", 0.4027, 0.4337, 0.5691], ["O", 0.6205, 0.3269, 0.6056], ["O", 0.7956, 0.2968, 0.2225], ["Ta", 0.4148, 0.4523, 0.4093], ["O", 0.9354, 0.9869, 0.7739], ["O", 0.5813, 0.5381, 0.683], ["Mg", 0.2891, 0.3111, 0.6598], ["O", 0.9774, 0.6912, 0.2933], ["Ta", 0.6155, 0.3253, 0.0034], ["O", 0.5179, 0.451, 0.9182], ["O", 0.5056, 0.0223, 0.1135], ["O", 0.4121, 0.9758, 0.8937], ["O", 0.4264, 0.1562, 0.3098], ["O", 0.2931, 0.2047, 0.5141], ["Ta", 0.091, 0.0992, 0.7542], ["Mg", 0.3945, 0.8459, 0.7876], ["Ta", 0.082, 0.8184, 0.2258], ["Mg", 0.6032, 0.1706, 0.2894], ["O", 0.5788, 0.4261, 0.3755], ["Mg", 0.4058, 0.2151, 0.1389], ["O", 0.4049, 0.5976, 0.0745], ["O", 0.4033, 0.6057, 0.3422], ["O", 0.3962, 0.8212, 0.1551], ["O", 0.4847, 0.2245, 0.9718], ["O", 0.7782, 0.8138, 0.7391], ["O", 0.857, 0.3592, 0.9615], ["Mg", 0.3421, 0.4624, 0.9646], ["O", 0.5689, 0.3013, 0.1771], ["Ta", 0.54, 0.8992, 0.2207], ["O", 0.971, 0.2106, 0.8049], ["O", 0.0392, 0.9306, 0.3351]]}, "structure_after_r2scan": {"lattice_angstrom": [[11.395, -0.097, 0.264], [-0.097, 11.249, -0.055], [0.264, -0.055, 11.118]], "sites_fractional": [["O", 0.9049, 0.0604, 0.4392], ["O", 0.0927, 0.294, 0.0501], ["O", 0.6429, 0.6688, 0.8792], ["O", 0.8596, 0.4137, 0.644], ["O", 0.1969, 0.5455, 0.2143], ["O", 0.8009, 0.5717, 0.2426], ["Ta", 0.1634, 0.3791, 0.2009], ["Ta", 0.0055, 0.4488, 0.9825], ["Ta", 0.8454, 0.3114, 0.7825], ["O", 0.6932, 0.1818, 0.0153], ["Ta", 0.9451, 0.945, 0.9751], ["O", 0.1751, 0.7278, 0.075], ["O", 0.2315, 0.1918, 0.7699], ["Ta", 0.1247, 0.1235, 0.0976], ["Ta", 0.5259, 0.3901, 0.7629], ["O", 0.2692, 0.7434, 0.8379], ["Mg", 0.5681, 0.0627, 0.9564], ["O", 0.1542, 0.9541, 0.1233], ["O", 0.982, 0.4394, 0.8075], ["O", 0.7121, 0.9826, 0.5882], ["Mg", 0.8418, 0.2101, 0.0865], ["Mg", 0.8004, 0.7489, 0.217], ["Ta", 0.0622, 0.9879, 0.4916], ["O", 0.061, 0.3966, 0.3626], ["O", 0.9974, 0.4543, 0.1652], ["O", 0.1695, 0.5112, 0.9385], ["Ta", 0.7012, 0.4289, 0.259], ["O", 0.4831, 0.2181, 0.7407], ["O", 0.632, 0.7641, 0.167], ["O", 0.1447, 0.1992, 0.2498], ["Mg", 0.8668, 0.7344, 0.4944], ["O", 0.6827, 0.0093, 0.2628], ["O", 0.982, 0.8496, 0.5505], ["O", 0.7818, 0.8353, 0.3825], ["Ta", 0.7581, 0.9979, 0.4198], ["O", 0.0907, 0.0501, 0.919], ["Mg", 0.5813, 0.6241, 0.0359], ["O", 0.1343, 0.4032, 0.6034], ["O", 0.6215, 0.0411, 0.7884], ["Mg", 0.1499, 0.2784, 0.4571], ["O", 0.2828, 0.1278, 0.045], ["O", 0.0675, 0.6453, 0.7294], ["O", 0.78, 0.1696, 0.7039], ["Ta", 0.9485, 0.5189, 0.3313], ["Ta", 0.3734, 0.0737, 0.4513], ["Mg", 0.7112, 0.4653, 0.5502], ["Mg", 0.3351, 0.9541, 0.0556], ["O", 0.9503, 0.0816, 0.0899], ["O", 0.6836, 0.3453, 0.8426], ["O", 0.4716, 0.0539, 0.5823], ["Ta", 0.7741, 0.9759, 0.7541], ["O", 0.6671, 0.4795, 0.0967], ["Ta", 0.1373, 0.6824, 0.914], ["Ta", 0.0172, 0.5064, 0.6461], ["O", 0.472, 0.9251, 0.3729], ["O", 0.929, 0.8418, 0.1106], ["O", 0.2267, 0.9937, 0.4375], ["O", 0.7871, 0.9587, 0.9362], ["O", 0.2849, 0.3655, 0.3378], ["O", 0.5209, 0.7835, 0.6877], ["O", 0.1427, 0.9579, 0.6637], ["O", 0.9711, 0.6056, 0.9824], ["Ta", 0.6451, 0.6913, 0.7164], ["Mg", 0.3627, 0.1491, 0.8692], ["O", 0.6551, 0.1444, 0.4541], ["O", 0.7477, 0.6381, 0.5783], ["O", 0.9752, 0.5822, 0.498], ["O", 0.3035, 0.3633, 0.1065], ["Ta", 0.6092, 0.1473, 0.6318], ["O", 0.0331, 0.818, 0.892], ["Mg", 0.0311, 0.8249, 0.7132], ["Ta", 0.3142, 0.6694, 0.1957], ["O", 0.2085, 0.7699, 0.2995], ["O", 0.0692, 0.1443, 0.5691], ["O", 0.3632, 0.4103, 0.7904], ["O", 0.8167, 0.4326, 0.3994], ["O", 0.3792, 0.4541, 0.5513], ["O", 0.6236, 0.3181, 0.612], ["O", 0.7669, 0.2815, 0.2293], ["Ta", 0.4124, 0.4526, 0.3952], ["O", 0.941, 0.987, 0.7694], ["O", 0.5791, 0.5283, 0.6823], ["Mg", 0.2861, 0.3286, 0.6587], ["O", 0.9749, 0.6917, 0.292], ["Ta", 0.6085, 0.3259, 0.018], ["O", 0.5205, 0.4492, 0.9317], ["O", 0.5038, 0.0212, 0.1171], ["O", 0.407, 0.9815, 0.8948], ["O", 0.4313, 0.1544, 0.3144], ["O", 0.3009, 0.2105, 0.5196], ["Ta", 0.0965, 0.1034, 0.7476], ["Mg", 0.3957, 0.854, 0.7816], ["Ta", 0.0791, 0.8167, 0.2188], ["Mg", 0.6097, 0.1713, 0.282], ["O", 0.5844, 0.4434, 0.3899], ["Mg", 0.3954, 0.2216, 0.1511], ["O", 0.4018, 0.6054, 0.0637], ["O", 0.3978, 0.6038, 0.3274], ["O", 0.3956, 0.8238, 0.1584], ["O", 0.479, 0.2267, 0.981], ["O", 0.777, 0.8132, 0.7309], ["O", 0.8683, 0.341, 0.9682], ["Mg", 0.3425, 0.466, 0.9632], ["O", 0.5512, 0.3156, 0.1918], ["Ta", 0.5412, 0.899, 0.2217], ["O", 0.9782, 0.2159, 0.7916], ["O", 0.04, 0.9348, 0.3273]]}, "run_times": ["r²SCAN and HSE06 on the channel's crystal in our DFT code (8 atoms): 8 s on 16 vCPUs (Intel Xeon).", "melt, quench and vibrations of the glass with PET-MAD, 6 runs (107 atoms): 2,184 to 2,443 s each on 4 vCPUs (AMD EPYC).", "r²SCAN relaxation of the glass in our DFT code, 6 runs (107 atoms): 145 to 549 s each on 16 vCPUs (AMD EPYC, Intel Xeon).", "levels of the glass in our DFT code, once with HSE06 and twice with dielectric-dependent PBE0, 6 runs (107 atoms): 219 to 254 s each on 16 vCPUs (AMD EPYC).", "melt and quench of the insulator on the channel with PET-MAD, 10 runs (276 atoms): 1,076 to 2,020 s each on 16 vCPUs (AMD EPYC).", "r²SCAN relaxation of the stack in our DFT code, 10 runs (372 atoms): 236 to 366 s each on 16 vCPUs (AMD EPYC, Intel Xeon)."]}